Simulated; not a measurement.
{"formula": "Ba3ZnSb2O9", "space_group": "P6_3/mmc", "property": "the electronic and static permittivities, Born charges and optical vibrations at Γ", "method": {"name": "the dielectric response, starting from the crystal as relaxed in r²SCANh", "program": "our DFT code", "run_in": "r²SCANh", "by_quantity": ["birefringence: r²SCANh, of the electrons alone, at long wavelengths; in size", "refractive index: r²SCANh, of the electrons alone, at long wavelengths"], "in_general": "Perturbation theory gives the electronic permittivity and, except in most magnets, the Born charges. Where it can't take the ground state's functional, another stands in. Harmonic vibrations give the ions' part. Against measurements, r²SCAN's electronic permittivity was typically 5% off (HSE06's 2%), at worst 31% high or 66% low, and the top frequency 3%. Across 120 crystals, r²SCAN's static permittivity was typically 4% off below 20, and 21% above. Our DFT code gives the electrons' response and force constants. A repeat uses VASP. Our own scripts take slopes where runs give only forces or Berry phases, impose symmetry and sum rules, find the modes, and apply Gonze and Lee's formulas.", "caveats": ["Our DFT code calculated the response to a field and the vibrations at Γ by perturbation theory in r²SCANh, for the relaxed crystal. The force constants come from a coarser k-mesh than usual, and are corrected by the change that r²SCAN shows between the two. The field's k-mesh was a little too coarse. So the response is corrected by two thirds of the change that r²SCAN shows from that mesh to a converged one, since HSE06's electronic permittivity changed by about that share in our tests.", "Those differ slightly, which adds to the error of any difference between the runs, and can by itself fail a check."]}, "values": {"electronic_permittivity": 3.77, "static_permittivity": 19.0, "refractive_index": 1.942, "birefringence": 0.03, "lowest_optical_vibration_at_Γ_in_cm⁻¹": 45, "highest_vibration_at_Γ_without_the_longitudinal_shift_in_cm⁻¹": 775, "highest_vibration_at_Γ_with_the_longitudinal_shift_in_cm⁻¹": 775}, "structure": {"cell": {"a": 5.852, "c": 14.45}, "sites": [["Ba", "2b", 0, 0, 0.25], ["Ba", "4f", "1/3", "2/3", 0.0879], ["Zn", "2a", 0, 0, 0], ["Sb", "4f", "1/3", "2/3", 0.6517], ["O", "6h", 0.5191, 0.0382, 0.25], ["O", "12k", 0.1697, 0.3394, 0.5843]], "relaxed_in": "r²SCANh", "starting_structure": "a measured one from the Crystallography Open Database"}, "notes_on_the_results": {"notes": ["Our DFT code calculated the response to a field and the vibrations at Γ by perturbation theory in r²SCANh, for the relaxed crystal. The force constants come from a coarser k-mesh than usual, and are corrected by the change that r²SCAN shows between the two. The field's k-mesh was a little too coarse. So the response is corrected by two thirds of the change that r²SCAN shows from that mesh to a converged one, since HSE06's electronic permittivity changed by about that share in our tests. Uncorrected, its mean is 3.75.", "Electronic permittivity ε∞, with the ions held: 3.73 in the plane of a and b and 3.85 along c, with a mean of 3.77. Well below the gap and above the vibrations, the mean gives a refractive index of 1.942, and the birefringence is 0.030, with the higher index for a field along c.", "Born charges in e, as means over directions: Ba1 +2.71, Ba2 +2.79, Zn +2.81, Sb +4.19 (principal values +3.87, +3.87 and +4.82), O1 −2.12 (principal values −2.53, −2.08 and −1.77), O2 −2.19 (principal values −2.82, −1.87 and −1.86).", "Static permittivity, with the ions free and the cell held: 17.6 in the plane of a and b and 21.8 along c, with a mean of 19.0. Of the 15.3 that the ions add to the mean, 4.19 comes from the vibration at 122 cm⁻¹ (kinetic energy 53% Ba, 19% Sb and 19% O), 3.39 from that at 98 cm⁻¹ (52% Ba, 25% Sb and 20% O) and 2.24 from that at 175 cm⁻¹ (79% Zn and 12% O). The polar vibrations' mean frequency, weighted by what each adds and taken over inverse squares, is 132 cm⁻¹.", "Optical vibrations at Γ, without the longitudinal shift, run from 45 to 775 cm⁻¹, and number 87. The lowest one's kinetic energy is 57% O, 23% Sb and 19% Ba, and the highest one's 94% O. With the field that a long polar wave brings, the polar vibrations reach 746 cm⁻¹ at most, so the highest frequency is still the 775 of one that isn't polar."]}, "run_times": {"this_calculation": ["Our DFT code, r²SCANh DFPT Γ-point phonons with their ground state (30 atoms, 18 k-points): 13 min on 32 vCPUs (AMD EPYC).", "Our DFT code, r²SCAN DFPT Γ-point phonons with their ground state, 2 runs (30 atoms): 76 s (18 k-points) and 78 s (32 k-points) on 16 vCPUs.", "Our DFT code, r²SCANh single point (30 atoms, 9 k-points): 11 s on 16 vCPUs (AMD EPYC).", "Our DFT code, r²SCANh DFPT permittivity and Born charges with their ground state (30 atoms, 9 k-points): 4.1 min on 16 vCPUs (AMD EPYC).", "Our DFT code, r²SCAN DFPT permittivity and Born charges with their ground state (30 atoms, 9 k-points): 38 s on 16 vCPUs (AMD EPYC).", "Our DFT code, r²SCAN DFPT permittivity and Born charges with their ground state (30 atoms, 32 k-points, 32-point k-mesh for the density and further k-points of its own for the field's response): 19 s on 16 vCPUs (AMD EPYC).", "Together these used 9.0 vCPU-hours."]}}